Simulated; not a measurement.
{"material": "amorphous SiO₂/largely crystalline HfO₂ with an oxide layer of 75% Dy and 25% Ba", "family": "dipole layers between amorphous silica and largely crystalline hafnia", "design": {"dopant": "Dy", "codopant": "Ba", "share": 25}, "added_cations_1e14_per_cm2": {"Ba": 1.81, "Dy": 5.44}, "method": "Learned potentials made this structure. NEP89 quenched the two films, and PET-MAD relaxed them, and then, with every mass set to 25 u, melted the middle of the stack at 5000 K, held it at 3200 K for 4.5 ps, cooled it to 1400 K in 9 ps and then to 100 K, and relaxed it. r²SCAN in our DFT code at 500 eV (PAW, Γ point, dipole correction) then relaxed it for up to 12 steps, towards 0.12 eV/Å. Atoms tagged 0 stayed where the potentials put them, and those tagged 2 moved as one body. The undoped stacks' and crystalline oxides' values were calculated beforehand in our DFT code, with the same PAW files. A threshold shift is the vacuum step of a blank, which is the same stack with a layer of HfO₂, less this stack's. The learned potential is poor for open 4f shells, so it melted Y in place of Dy, and only the DFT relaxation tells the two apart. There Dy is trivalent, with its 4f electrons held in the core, so their levels are left out of the gap.", "check_against_measurements": "This method missed its check: for six elements, differences between mean shifts were 0.32 V off, where 0.25 was allowed and predicting no change gives 0.44. That supports a large change's direction, and not its size. The other quantities are unchecked. No measured shift was compared for Ba. Measured with Dy alone, in other stacks: about −0.25 V from a 1 nm cap, of which an unknown share reached the interface (Van Elshocht et al., Journal of Vacuum Science and Technology B 27, 209, 2009).", "limits": "There is no silicon channel, gate metal or fixed charge, and the layer was put at the interface by hand. The potentials have no explicit long-range electrostatics. PET-MAD's energies favour large dipoles more than r²SCAN's do, so it probably exaggerates differences between layers. The slab's free faces can set its gap. The melt's height is fixed by an assumed volume for each oxide, which the added thickness mostly repeats.", "note": "This is one small glass. Its step scatters from glass to glass by 0.6 to 1.2 V, depending on the layer, so only the mean of many is a prediction. A state's shares are as our DFT code divides it among the atoms, and another division would give other shares.", "caution": "Some of these results are doubtful; see the notes after them.", "zero_of_the_shifts": "The blank only adds HfO₂ to HfO₂, which should shift nothing, yet its vacuum step lies 0.26 ± 0.05 V from that of the stack with no layer, for an unknown cause. So the zero of these shifts is unsure by about that much, and those from the blank were mostly more negative than the measured ones.", "threshold_shift_of_all_cells_V": {"mean": -0.667, "standard_error": 0.075, "cells": 128, "mean_from_the_stack_with_no_layer": -0.402}, "r2SCAN": {"vacuum_step_hafnia_less_silica_eV": -0.407, "slab_gap_eV": 4.146, "highest_filled_state_shares": {"Si": 0.0, "O": 0.94, "Hf": 0.04, "Dy": 0.02, "Ba": 0.0}, "lowest_empty_state_shares": {"Si": 0.08, "O": 0.65, "Hf": 0.12, "Dy": 0.07, "Ba": 0.07}, "threshold_shift_V": -1.433, "largest_force_left_eV_per_angstrom": 0.054, "dopants": {"Ba": {"effective_coordination_number": 5.48, "oxygen_bond_angstrom": 2.744, "share_of_its_oxygens_on_Si": 0.86, "share_of_its_oxygens_on_Hf": 0.29}, "Dy": {"effective_coordination_number": 5.48, "oxygen_bond_angstrom": 2.273, "share_of_its_oxygens_on_Si": 0.48, "share_of_its_oxygens_on_Hf": 0.59}}, "Si_O_Si_bridges": 40, "oxygens_on_one_Si": 16, "O_O_bonds": 0}, "structure_from_the_learned_potentials": {"cell_angstrom": [10.5, 10.5, 30.0], "elements": "Si O O O O Si Si O O O Si O Si O O Si Si O Si Si O O O O O O O Si O O Si O O O O O O O Si O Si Si O O Si O Si O O O O Si O O O O Si O O O Si O O Si O O Si O O Si Si Si O O O O Hf O O Hf Hf O O O O O Hf O O O O O Hf O O O Hf O O O O O O Hf O O Hf Hf Hf O O O O O Hf O O Hf Hf Hf O O Hf O O Hf O O O O Hf Hf O O Hf O Hf O Hf Hf O Hf Hf O O Dy O O O O Dy O Dy Dy Ba O Dy O Dy O O Ba O", "tags": "1111101001001000110101010100110100111100100110101001001000011110010110111121112112111211121211222122111121221212211111122222212121221122221222221111111111111111111", "positions_angstrom": [[8.942, 2.974, 12.696], [6.93, 8.873, 12.567], [4.521, 6.365, 16.489], [10.28, 3.795, 12.236], [8.079, 3.97, 13.707], [1.683, 9.349, 6.194], [9.166, 6.905, 9.861], [3.358, 4.165, 8.79], [4.925, 0.256, 5.952], [8.326, 8.132, 10.504], [9.61, 0.079, 6.378], [5.833, 0.377, 8.418], [3.181, 1.688, 11.743], [0.012, 7.313, 9.07], [5.95, 8.423, 5.622], [5.747, 9.278, 8.688], [8.433, 1.594, 10.206], [3.478, 2.954, 12.726], [7.364, 8.308, 6.466], [3.812, 9.757, 13.428], [2.105, 6.207, 8.037], [9.661, 6.242, 16.08], [8.967, 1.576, 6.2], [9.506, 1.758, 13.566], [4.511, 8.769, 7.743], [5.827, 8.907, 10.258], [7.072, 8.589, 8.05], [4.584, 9.181, 6.149], [9.972, 1.244, 10.513], [1.601, 1.383, 11.959], [1.116, 0.447, 8.499], [4.035, 0.42, 12.275], [8.209, 4.13, 6.89], [3.106, 8.949, 5.471], [10.482, 8.204, 14.523], [1.201, 5.83, 12.763], [7.635, 0.223, 10.596], [5.191, 9.885, 14.331], [8.014, 2.541, 7.122], [8.266, 6.064, 8.791], [7.264, 9.23, 11.027], [0.682, 6.831, 7.666], [0.907, 7.991, 6.587], [5.932, 2.866, 14.878], [6.62, 9.13, 14.188], [1.533, 2.036, 8.484], [7.307, 3.705, 15.151], [8.243, 2.182, 8.694], [1.356, 4.923, 10.247], [2.145, 10.183, 7.506], [6.48, 2.259, 6.714], [0.616, 0.329, 11.22], [10.131, 0.107, 7.936], [10.202, 5.732, 7.01], [2.338, 9.882, 14.104], [7.892, 6.78, 6.297], [8.597, 5.654, 7.241], [3.987, 2.076, 7.524], [8.492, 9.428, 6.059], [9.584, 6.0, 11.125], [0.422, 5.134, 11.552], [3.6, 6.402, 10.241], [8.029, 2.681, 11.362], [5.31, 1.259, 7.156], [0.48, 10.253, 5.5], [3.527, 1.985, 10.188], [3.064, 2.584, 8.722], [1.39, 10.233, 9.924], [6.398, 7.575, 14.82], [2.675, 5.5, 9.357], [5.559, 6.229, 15.278], [0.344, 7.291, 15.798], [5.571, 0.475, 18.807], [6.404, 6.0, 18.607], [2.017, 9.322, 22.715], [8.658, 0.343, 18.836], [7.142, 9.405, 19.344], [7.071, 9.127, 17.309], [9.016, 9.322, 22.714], [3.874, 9.774, 18.848], [1.972, 6.656, 20.369], [3.768, 8.996, 24.528], [0.39, 7.932, 20.332], [9.007, 3.003, 18.87], [3.659, 9.081, 16.97], [2.013, 1.349, 22.514], [0.172, 4.101, 19.262], [1.905, 5.516, 18.61], [3.857, 5.778, 20.744], [5.516, 4.07, 22.714], [0.227, 2.774, 20.752], [9.017, 4.074, 22.717], [5.71, 6.71, 20.399], [7.216, 2.739, 20.671], [3.766, 1.303, 24.468], [0.265, 6.555, 24.479], [3.768, 10.435, 22.997], [5.618, 3.274, 18.714], [7.267, 6.554, 24.473], [2.018, 4.074, 22.712], [0.168, 0.251, 20.753], [7.236, 0.232, 20.924], [3.76, 0.218, 20.826], [5.419, 1.764, 20.364], [0.269, 3.744, 24.527], [7.286, 5.35, 20.901], [5.516, 7.85, 24.104], [0.266, 10.437, 22.998], [7.339, 4.183, 19.217], [7.265, 3.744, 24.529], [0.836, 8.097, 17.13], [0.266, 8.998, 24.527], [9.014, 1.35, 22.517], [0.3, 5.419, 20.851], [2.838, 7.37, 17.144], [2.077, 0.224, 18.803], [4.826, 5.46, 14.04], [8.961, 1.568, 20.442], [9.146, 6.916, 20.393], [9.016, 7.85, 24.105], [9.018, 6.601, 22.52], [3.768, 6.554, 24.476], [5.516, 2.598, 24.103], [5.514, 1.349, 22.518], [0.266, 1.304, 24.47], [1.919, 1.538, 20.338], [7.265, 8.995, 24.528], [8.846, 8.182, 18.8], [5.514, 6.597, 22.52], [3.057, 3.578, 15.981], [9.016, 2.599, 24.103], [2.015, 7.851, 24.108], [10.017, 0.154, 16.501], [3.612, 2.728, 20.241], [0.267, 5.189, 23.005], [5.517, 9.32, 22.712], [3.767, 5.188, 23.003], [7.267, 1.303, 24.475], [4.185, 3.598, 14.432], [7.267, 5.186, 23.002], [2.015, 6.601, 22.523], [2.017, 2.599, 24.1], [7.268, 10.437, 23.001], [3.766, 3.745, 24.528], [1.57, 2.85, 18.574], [7.867, 7.037, 17.205], [7.877, 9.944, 14.744], [0.208, 9.628, 12.196], [2.816, 7.959, 19.117], [1.786, 6.567, 15.444], [10.295, 10.38, 14.406], [8.224, 2.928, 16.18], [0.12, 9.64, 18.612], [1.612, 7.937, 13.01], [0.452, 4.104, 15.098], [3.779, 8.263, 12.769], [7.977, 0.646, 16.713], [6.818, 5.222, 15.729], [3.479, 3.861, 18.279], [7.382, 7.917, 20.78], [5.281, 8.461, 19.556], [5.422, 6.515, 11.653], [9.069, 5.532, 18.844]]}, "structure_after_r2SCAN": {"cell_angstrom": [10.5, 10.5, 30.0], "elements": "Si O O O O Si Si O O O Si O Si O O Si Si O Si Si O O O O O O O Si O O Si O O O O O O O Si O Si Si O O Si O Si O O O O Si O O O O Si O O O Si O O Si O O Si O O Si Si Si O O O O Hf O O Hf Hf O O O O O Hf O O O O O Hf O O O Hf O O O O O O Hf O O Hf Hf Hf O O O O O Hf O O Hf Hf Hf O O Hf O O Hf O O O O Hf Hf O O Hf O Hf O Hf Hf O Hf Hf O O Dy O O O O Dy O Dy Dy Ba O Dy O Dy O O Ba O", "tags": "1111101001001000110101010100110100111100100110101001001000011110010110111121112112111211121211222122111121221212211111122222212121221122221222221111111111111111111", "positions_angstrom": [[9.023, 3.073, 12.685], [6.991, 8.907, 12.552], [4.654, 6.521, 16.502], [10.39, 3.812, 12.202], [8.161, 4.166, 13.588], [1.683, 9.349, 6.194], [9.169, 6.905, 9.862], [3.358, 4.165, 8.79], [4.925, 0.256, 5.952], [8.342, 8.147, 10.481], [9.61, 0.079, 6.378], [5.833, 0.377, 8.418], [3.248, 1.75, 11.741], [0.012, 7.313, 9.07], [5.95, 8.423, 5.622], [5.747, 9.278, 8.688], [8.49, 1.618, 10.21], [3.602, 3.017, 12.698], [7.364, 8.308, 6.466], [3.967, 9.869, 13.397], [2.105, 6.207, 8.037], [9.996, 6.475, 16.035], [8.967, 1.576, 6.2], [9.542, 1.882, 13.611], [4.511, 8.769, 7.743], [5.856, 8.941, 10.262], [7.072, 8.589, 8.05], [4.584, 9.181, 6.149], [10.035, 1.247, 10.484], [1.66, 1.417, 11.98], [1.116, 0.447, 8.499], [4.13, 0.479, 12.195], [8.209, 4.13, 6.89], [3.106, 8.949, 5.471], [10.601, 8.484, 14.486], [1.233, 5.922, 12.728], [7.68, 0.255, 10.585], [5.345, 10.068, 14.259], [8.014, 2.541, 7.122], [8.266, 6.064, 8.791], [7.307, 9.266, 11.017], [0.682, 6.831, 7.666], [0.907, 7.991, 6.587], [6.166, 3.049, 14.921], [6.772, 9.302, 14.163], [1.533, 2.036, 8.484], [7.508, 3.965, 15.097], [8.243, 2.182, 8.694], [1.364, 4.94, 10.232], [2.145, 10.183, 7.506], [6.48, 2.259, 6.714], [0.699, 0.356, 11.19], [10.131, 0.107, 7.936], [10.202, 5.732, 7.01], [2.509, 10.055, 14.088], [7.892, 6.78, 6.297], [8.597, 5.654, 7.241], [3.987, 2.076, 7.524], [8.492, 9.428, 6.059], [9.589, 5.994, 11.114], [0.457, 5.182, 11.545], [3.601, 6.406, 10.241], [8.116, 2.721, 11.354], [5.31, 1.259, 7.156], [0.48, 10.253, 5.5], [3.545, 2.01, 10.176], [3.064, 2.584, 8.722], [1.471, 10.256, 9.906], [6.54, 7.793, 14.905], [2.675, 5.5, 9.357], [5.736, 6.41, 15.314], [0.597, 7.597, 15.73], [5.904, 1.066, 18.575], [6.748, 6.622, 18.393], [2.371, 9.964, 22.498], [8.986, 0.915, 18.594], [7.464, 9.995, 19.163], [7.308, 9.62, 17.16], [9.369, 9.964, 22.496], [4.211, 10.349, 18.586], [2.305, 7.282, 20.192], [4.121, 9.638, 24.311], [0.705, 8.541, 20.133], [9.373, 3.607, 18.668], [4.02, 9.483, 16.769], [2.366, 1.992, 22.296], [0.52, 4.707, 19.079], [2.277, 6.148, 18.414], [4.199, 6.405, 20.534], [5.87, 4.713, 22.497], [0.592, 3.38, 20.545], [9.371, 4.716, 22.5], [6.046, 7.32, 20.202], [7.565, 3.345, 20.446], [4.12, 1.946, 24.251], [0.619, 7.198, 24.261], [4.122, 11.077, 22.78], [5.967, 3.879, 18.496], [7.62, 7.196, 24.256], [2.371, 4.716, 22.495], [0.517, 0.86, 20.507], [7.581, 0.859, 20.704], [4.1, 0.849, 20.588], [5.758, 2.365, 20.128], [0.623, 4.386, 24.31], [7.623, 5.965, 20.682], [5.87, 8.492, 23.887], [0.619, 11.079, 22.781], [7.688, 4.77, 19.012], [7.619, 4.387, 24.312], [1.088, 8.478, 17.012], [0.619, 9.64, 24.31], [9.368, 1.993, 22.3], [0.653, 6.041, 20.646], [3.087, 7.832, 17.028], [2.431, 0.831, 18.543], [5.043, 5.618, 14.052], [9.308, 2.157, 20.202], [9.47, 7.517, 20.191], [9.369, 8.493, 23.887], [9.371, 7.244, 22.302], [4.121, 7.196, 24.259], [5.869, 3.241, 23.886], [5.868, 1.992, 22.3], [0.62, 1.946, 24.253], [2.281, 2.141, 20.096], [7.618, 9.638, 24.311], [9.159, 8.766, 18.59], [5.868, 7.24, 22.303], [3.3, 3.842, 15.85], [9.37, 3.241, 23.886], [2.369, 8.494, 23.89], [10.359, 0.533, 16.325], [3.951, 3.349, 19.995], [0.62, 5.831, 22.787], [5.871, 9.963, 22.494], [4.121, 5.83, 22.785], [7.621, 1.945, 24.257], [4.422, 3.728, 14.348], [7.62, 5.828, 22.785], [2.369, 7.244, 22.306], [2.37, 3.241, 23.882], [7.621, 11.079, 22.783], [4.12, 4.387, 24.31], [1.9, 3.48, 18.337], [8.188, 7.57, 17.031], [8.049, 10.108, 14.632], [0.335, 9.654, 12.163], [3.088, 8.613, 18.949], [2.072, 7.02, 15.257], [10.768, 10.649, 14.292], [8.556, 3.282, 16.061], [0.462, 10.182, 18.446], [1.748, 7.983, 13.042], [0.586, 4.231, 15.188], [3.91, 8.356, 12.797], [8.29, 0.999, 16.416], [7.036, 5.451, 15.706], [3.842, 4.486, 18.05], [7.716, 8.528, 20.588], [5.58, 9.074, 19.417], [5.466, 6.583, 11.628], [9.394, 6.129, 18.666]]}, "notes_on_the_results": {"known_limit": "Where our DFT code holds a lanthanide's 4f shell in the core, it uses pslibrary's PAW files with an added f projector. That projector was set by agreement with VASP, so a repeat in VASP isn't wholly independent. "}, "run_times": ["melt and quench of 2 cells with the learned potential PET-MAD, 64 runs (163 atoms): 2,041 to 4,757 s each on 4 vCPUs (AMD EPYC, Intel Xeon).", "r²SCAN relaxation in our DFT code, 128 runs (163 atoms): 119 to 1,450 s each on 16 vCPUs (AMD EPYC, Intel Xeon).", "HSE06 single point in our DFT code, 4 runs (163 atoms): 458 to 1,595 s each on 16 vCPUs (AMD EPYC, Intel Xeon)."]}